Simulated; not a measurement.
{"formula": "La3Sn7", "space_group": "Cmmm", "property": "electric field gradients and quadrupole couplings", "method": {"name": "r²SCAN", "program": "dft", "known_error": "In our tests on 74 crystals, 83 quadrupole couplings of various elements lay typically 10% from the measured ones, and within 25% four times in five, though small ones can be far off."}, "notes": ["The gradients are for atoms at rest. Vzz is the tensor's principal value of largest size. A coupling is the size of eQVzz/h, for the isotope's tabulated quadrupole moment Q (Stone, IAEA, INDC(NDS)-0833, 2021). A site's number counts its element's sites in the structure's order.", "Spin–orbit coupling is left out, which can move the gradients at and beside Sn. In our tests it moved some heavy elements' by next to nothing, and Bi's in Bi₂Se₃ by over half."], "caution": "Some of these results are doubtful; see the notes after them.", "structure": {"cell": {"a": 4.581, "b": 26.848, "c": 4.693}, "sites": [["La", "2a", 0, 0, 0], ["La", "4i", 0, 0.1831, 0], ["Sn", "2c", 0.5, 0, 0.5], ["Sn", "4i", 0, 0.4072, 0], ["Sn", "4j", 0, 0.0939, 0.5], ["Sn", "4j", 0, 0.2858, 0.5]], "relaxed_in": "r²SCAN", "starting_structure": "a measured one from the Crystallography Open Database"}, "values": {"sites": {"La1": {"Vzz_1e21_V_per_m2": 2.18, "asymmetry": 0.97, "isotope": "139La", "quadrupole_coupling_size_MHz": 10.8, "highest_NQR_line_MHz": 2.09}, "La2": {"Vzz_1e21_V_per_m2": -2.93, "asymmetry": 0.63, "Vzz_axis": "along a", "isotope": "139La", "quadrupole_coupling_size_MHz": 14.6, "highest_NQR_line_MHz": 3.0}, "Sn1": {"Vzz_1e21_V_per_m2": 18.9, "asymmetry": 0.01}, "Sn2": {"Vzz_1e21_V_per_m2": 19.0, "asymmetry": 0.6}, "Sn3": {"Vzz_1e21_V_per_m2": 17.1, "asymmetry": 0.58}, "Sn4": {"Vzz_1e21_V_per_m2": -18.0, "asymmetry": 0.63}}}, "ground_state": {"method": "r²SCAN", "program": "dft", "energy_above_hull_meV_per_atom": 1, "magnetic_order": "none"}, "notes_on_the_results": {"notes": ["At Sn1, Sn2, Sn3 and Sn4, a coarser mesh of k-points may change the gradient by up to a quarter, or by 0.04 × 10²¹ V/m² where it is small.", "Where the asymmetry is near 1, Vzz's sign and axis say little."]}, "run_times": {"this_property": ["r²SCAN single point with electric field gradients, 2 runs (10 atoms): 8 s (630 k-points) and 34 s (1,440 k-points) on 16 vCPUs."]}}